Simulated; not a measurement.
{"formula": "La2CoCrO6", "space_group": "R-3", "property": "infrared spectrum", "method": {"name": "r²SCAN+U (U = 2.3 eV on Co and 1 eV on Cr), from the harmonic vibrations at Γ and the Born charges, with those charges from Berry phases, and with the electronic permittivity in HSE06", "program": "dft", "known_error": "In our tests of r²SCAN on 200 measured infrared and Raman lines of 41 crystals, half of the frequencies were within 1.6% and nine in ten within 7%, soft ones worst, but no intensity was compared with a measurement; none of those tests was on a magnet."}, "notes": ["In our tests HSE06's electronic permittivity was 5% below the measured one in MnO, and 7 to 25% below PBEsol+U's in four oxides.", "By symmetry, the optical modes are 4Ag + 4Eg, seen in Raman spectra alone; and 5Au + 5Eu, seen in infrared spectra alone.", "Only a few kinds of bond are examined in naming a mode's motion, so it may also stretch others.", "The lines are at their harmonic, transverse frequencies. Stability away from Γ wasn't calculated. Intensities are areas, averaged over directions and for a mole of the formula as it's written. A relative one has the largest as 100, and is null where symmetry forbids the line. Brackets give the direction of the field that is absorbed. Only the main shares of the kinetic energy are given.", "The remaining notes are on the crystal's structure and ground state.", "In our tests on oxides, the gap in r²SCAN with a U missed measured ones by 0.5 eV on average, and was about as often too wide as too narrow.", "r²SCAN+U can choose the wrong magnetic order, or give one to a crystal that really has none."], "caution": "Some of these results are doubtful; see the notes after them.", "values": {"infrared_active_lines": 10, "strongest_line_cm-1": 422, "its_intensity_km_per_mol": 2553, "total_intensity_km_per_mol": 9913, "highest_polar_longitudinal_frequency_cm-1": 709, "lines": [{"frequency_cm-1": 68, "symmetry": "Eg", "relative_intensity": null, "raman_active": true, "kinetic_energy": "O 82%, La 18%"}, {"frequency_cm-1": 127, "symmetry": "Ag", "relative_intensity": null, "raman_active": true, "kinetic_energy": "La 99%"}, {"frequency_cm-1": 138, "symmetry": "Au (∥ c)", "relative_intensity": 29, "raman_active": false, "kinetic_energy": "La 42%, O 35%"}, {"frequency_cm-1": 170, "symmetry": "Eg", "relative_intensity": null, "raman_active": true, "kinetic_energy": "La 82%, O 18%"}, {"frequency_cm-1": 172, "symmetry": "Eu (⊥ c)", "relative_intensity": 47, "raman_active": false, "kinetic_energy": "La 39%, O 32%, Co 17%"}, {"frequency_cm-1": 269, "symmetry": "Eu (⊥ c)", "relative_intensity": 3, "raman_active": false, "kinetic_energy": "O 85%"}, {"frequency_cm-1": 277, "symmetry": "Ag", "relative_intensity": null, "raman_active": true, "kinetic_energy": "O 100%"}, {"frequency_cm-1": 327, "symmetry": "Au (∥ c)", "relative_intensity": 31, "raman_active": false, "kinetic_energy": "O 52%, Cr 41%"}, {"frequency_cm-1": 357, "symmetry": "Eu (⊥ c)", "relative_intensity": 34, "raman_active": false, "kinetic_energy": "Cr 54%, Co 33%"}, {"frequency_cm-1": 367, "symmetry": "Ag", "relative_intensity": null, "raman_active": true, "kinetic_energy": "O 99%"}, {"frequency_cm-1": 376, "symmetry": "Au (∥ c)", "relative_intensity": 2, "raman_active": false, "kinetic_energy": "Co 57%, Cr 32%"}, {"frequency_cm-1": 420, "symmetry": "Au (∥ c)", "relative_intensity": 0, "raman_active": false, "kinetic_energy": "O 95%"}, {"frequency_cm-1": 422, "symmetry": "Eu (⊥ c)", "relative_intensity": 100, "raman_active": false, "kinetic_energy": "O 59%, Co 28%"}, {"frequency_cm-1": 436, "symmetry": "Eg", "relative_intensity": null, "raman_active": true, "kinetic_energy": "O 100%"}, {"frequency_cm-1": 547, "symmetry": "Au (∥ c)", "relative_intensity": 56, "raman_active": false, "kinetic_energy": "O 87%", "motion": "stretches Co–O and Cr–O"}, {"frequency_cm-1": 560, "symmetry": "Eg", "relative_intensity": null, "raman_active": true, "kinetic_energy": "O 100%", "motion": "stretches Co–O and Cr–O"}, {"frequency_cm-1": 565, "symmetry": "Eu (⊥ c)", "relative_intensity": 87, "raman_active": false, "kinetic_energy": "O 91%", "motion": "stretches Co–O and Cr–O"}, {"frequency_cm-1": 702, "symmetry": "Ag", "relative_intensity": null, "raman_active": true, "kinetic_energy": "O 100%", "motion": "stretches Co–O and Cr–O"}]}, "structure": {"cell": {"a": 5.486, "c": 13.17}, "sites": [["La", "6c", 0, 0, 0.2494], ["Co", "3a", 0, 0, 0], ["Cr", "3b", 0, 0, 0.5], ["O", "18f", 0.0043, 0.444, 0.7493]], "relaxed_in": "r²SCAN+U (U = 2.3 eV on Co and 1 eV on Cr)", "starting_structure": "a calculated one from the Alexandria database"}, "ground_state": {"method": "r²SCAN+U", "program": "dft", "energy_above_hull_meV_per_atom": 0, "magnetic_order": "ferromagnetic"}, "notes_on_the_results": {"notes": ["The second strongest line, at 565 cm⁻¹, is 87% as strong as the strongest, so a small error could make them change places.", "The Born charges, as means over directions and each element's atoms, are 4.35 for La, 3.08 for Co, 3.70 for Cr and −2.58 for O. A line's dipole needn't follow from the mean Born charges, since their principal values run from −3.57 to −1.99 for O."]}, "run_times": {"this_property": ["r²SCAN+U finite-difference Γ-point phonons with their ground state (10 atoms, 5×5×5 k-mesh, spin-polarised): 91 s on 16 vCPUs (AMD EPYC).", "r²SCAN+U single point with Berry-phase polarisation (10 atoms, 6×6×6 k-mesh, spin-polarised): 20 s on 4 vCPUs (AMD EPYC).", "r²SCAN+U single point with Berry-phase polarisation, 10 runs (10 atoms, 6×6×6 k-mesh, spin-polarised): 20 to 25 s each on 16 vCPUs (AMD EPYC), summing to 3.7 min.", "HSE06 single point (10 atoms, 50 k-points, spin-polarised): 68 s on 16 vCPUs (AMD EPYC).", "HSE06 DFPT permittivity and Born charges with their ground state (10 atoms, 50 k-points, further k-points of its own for the field's response, spin-polarised): 2.9 min on 16 vCPUs (AMD EPYC).", "Together these used 2.5 vCPU-hours."]}}